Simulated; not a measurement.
{"film": "amorphous InGaZnO₄", "defect": "two H in an oxygen vacancy", "method": "Plane-wave PAW DFT in VASP 6.6.1, with the potentials In_d, Ga_d_GW, Zn, O and H, at 450 eV, in a periodic amorphous cell of about 72 metal atoms, made self-consistent at the one k-point (¼, ¼, ¼). Each run begins with a rough one in PBEsol, which in a charged cell gives a BRMIX warning, as it starts from neutral atoms. Every run is a single point at a structure that r²SCAN relaxed in our DFT code, in a cell that a learned potential had quenched. A defect's structure is a minimum from a search about one site. It needn't be the lowest there, nor its charge the stable one. The cell has one defect for about 100 O, and a uniform background cancels any charge. Its O are matched to the perfect film's by the least movement, which also names any vacant site, and a distance from the defect is from the nearest of that site and its H. r²SCAN and LAK are meta-GGAs, and HSE06 is a screened hybrid. A hyperfine coupling, as ESR or ENDOR sees it, is between the cell's one unpaired electron and a nucleus, with the atoms at rest, scalar relativity and no spin–orbit coupling. It has an isotropic (Fermi contact) part and a dipolar one, and its principal values include both. The core's polarisation is included for O, and left out for the metals. The nuclear g-factors are 5.586 for ¹H, −0.758 for ¹⁷O, 1.231 for ¹¹⁵In, 1.344 for ⁶⁹Ga and 0.350 for ⁶⁷Zn, from PySCF's table. An atom's spin is that within its own sphere, so the atoms' spins add up to less than one, and H's small sphere holds only about 37% of a neutral H atom's. The spread is the share of the atoms over which the spin lies, by the participation ratio of their spins' sizes. The pattern's standard deviation is that in field of all the ESR lines together, resolved splittings included, from the couplings of all the cell's In, Ga and H, taken as those isotopes, over all directions, at a g of 2 and in a much greater field. It isn't one line's width, and where one nucleus gives most of it, ESR may see separate lines. In, Ga and Zn count as bonded to O within 2.65, 2.35 and 2.5 Å, and to H within 2.45, 2.2 and 2.25, and H to O within 1.3.", "film's_making": "The film is modelled by 8 cubic, periodic and stoichiometric cells of 168 atoms, with no surface and no hydrogen of their own. A learned potential cooled each from a melt, at 10 K/ps from 1,900 to 700 K, at no pressure. r²SCAN relaxed the cells to zero pressure, though a cube keeps a shear stress of about 1 GPa, and aged them: it put a vacancy (neutral, and +2) or a proton at each O, or a hydride beside each metal atom, relaxed, undid that and relaxed again, and kept any form that was over 0.04 eV lower with no O–O or metal–metal bond. A wider search can still find lower ones. A sputtered or ALD film isn't made so, and its structure may differ.", "known_errors": "Such a form is almost never the stable one, and many sites have none. Of about 2,100, 99% lay over the mean of the two neighbouring charges in HSE06, and a neutral H atom by 1.7 to 3.2 eV. In eight small radicals in r²SCAN, each element's largest principal values were on average within 3% of those of PySCF with all electrons. In another, whose spin lies in a p orbital of O, r²SCAN's isotropic part there was 50% too large, and HSE06's 4%. At a Zn with spin in its d shell, the core's term that is left out can exceed the isotropic coupling. In six defects' cells in r²SCAN, four k-points moved the largest isotropic coupling by at most 3%, though in three the gap closed, so a larger cell, which wasn't tried, might not hold the electron so. LAK's and HSE06's values are at r²SCAN's structure, and would differ at their own. No second code has repeated a film.", "lab_check": "Against the largest principal values at ten nuclei, of interstitial Zn in ZnSe, H in CaF₂, muonium in MgO and the radicals ZnH, GaO and InO, HSE06's median miss was 5%, with eight within 30%, which passes our bars of 15% and three quarters. r²SCAN's was 5%, and LAK's 6%. But the only Ga and In among them, in GaO and InO, were 46 and 68% too small in HSE06, 30 and 44% in r²SCAN, and 10 and 12% in LAK. We found no measured coupling of a vacancy, or in a film.", "series": "Hyperfine couplings: pairs of H in oxygen vacancies in amorphous InGaZnO₄", "cell": {"name": "cell 6, site 132", "atoms_with_no_defect": "In24 Ga24 Zn24 O96", "side_Å": 12.75, "film's_density_g/cm³": 5.84}, "charge": "+1", "hydrogen_is": "two H on metals", "metals_about_the_vacant_site_in_the_perfect_film": "GaZn3", "about_this_form": ["This form is a minimum in r²SCAN, but not in HSE06. Relaxing it in HSE06 in our DFT code led to another structure, with a move of 1.6 Å and a formation energy about 1.0 eV lower, whose highest electron lies in the conduction band. All values here, HSE06's included, are at r²SCAN's structure."], "electrons": "one fewer than O²⁻, OH⁻, H⁻ and H₂ need, as with a neutral H atom or a hole on O", "energy_over_the_mean_of_the_two_neighbouring_charges'_forms_in_HSE06_in_dft,_which_is_positive_if_this_form_is_never_the_stable_one_eV": 2.22, "spin's_spread": {"r²SCAN": 0.054, "LAK": 0.056, "HSE06": 0.045}, "atom_with_the_most_spin_in_its_sphere": {"r²SCAN": "H 168", "LAK": "H 168", "HSE06": "H 168"}, "nuclei,_which_are_any_H_and_the_atoms_with_the_most_spin_or_contact_density": [{"nucleus": "¹H of atom 168", "neighbours_(and_how_many_O_each_metal_has)": "Zn at 1.72 Å (3 O), Zn at 1.81 Å (4 O); nearest O at 2.46 and 2.49 Å; H at 2.21 Å", "spin_in_s,_p_and_d": {"r²SCAN": "0.184 0.000 0.000", "LAK": "0.182 0.000 0.000", "HSE06": "0.215 0.000 0.000"}, "isotropic_coupling_MHz": {"r²SCAN": 717, "LAK": 705, "HSE06": 824}, "principal_values_MHz": {"r²SCAN": [716, 718, 718], "LAK": [704, 706, 707], "HSE06": [822, 824, 825]}}, {"nucleus": "¹H of atom 167", "neighbours_(and_how_many_O_each_metal_has)": "Zn at 1.63 Å (3 O), Zn at 1.74 Å (3 O); nearest O at 2.91 and 2.92 Å; H at 2.21 Å", "spin_in_s,_p_and_d": {"r²SCAN": "0.027 0.000 0.000", "LAK": "0.027 0.000 0.000", "HSE06": "0.028 0.000 0.000"}, "isotropic_coupling_MHz": {"r²SCAN": 105, "LAK": 104, "HSE06": 107}, "principal_values_MHz": {"r²SCAN": [102, 103, 110], "LAK": [101, 102, 109], "HSE06": [103, 105, 113]}}, {"nucleus": "¹⁷O of atom 81", "neighbours_(and_how_many_O_each_metal_has)": "Ga at 1.95 Å (5 O), Zn at 2.01 Å (5 O), Zn at 2.06 Å (3 O), Zn at 2.07 Å (4 O), In at 2.42 Å (6 O)", "from_the_defect_Å": 2.46, "in_the_perfect_film": "Zn at 1.95 Å (4 O), Zn at 1.96 Å (5 O), Ga at 1.97 Å (6 O), Zn at 2.01 Å (4 O), In at 2.64 Å (6 O)", "moved_from_there_Å": 0.18, "spin_in_s,_p_and_d": {"r²SCAN": "0.004 0.107 0.000", "LAK": "0.004 0.110 0.000", "HSE06": "0.005 0.113 0.000"}, "isotropic_coupling_MHz": {"r²SCAN": -33.2, "HSE06": -32.3}, "principal_values_MHz": {"r²SCAN": [-12.4, -12.8, -74.5], "LAK": [-17.1, -17.5, -77.2], "HSE06": [-10.1, -10.5, -76.2]}}, {"nucleus": "¹⁷O of atom 153", "neighbours_(and_how_many_O_each_metal_has)": "Zn at 1.93 Å (4 O), In at 2.13 Å (5 O), In at 2.13 Å (5 O), Zn at 2.40 Å (6 O)", "from_the_defect_Å": 2.49, "in_the_perfect_film": "Zn at 1.89 Å (4 O), In at 2.10 Å (5 O), In at 2.12 Å (5 O)", "moved_from_there_Å": 0.18, "spin_in_s,_p_and_d": {"r²SCAN": "0.003 0.094 0.000", "LAK": "0.003 0.099 0.000", "HSE06": "0.003 0.097 0.000"}, "isotropic_coupling_MHz": {"r²SCAN": -21.3, "HSE06": -15.9}, "principal_values_MHz": {"r²SCAN": [-3.2, -3.4, -57.3], "LAK": [-8.4, -8.7, -61.2], "HSE06": [2.6, 2.9, -53.3]}}, {"nucleus": "⁶⁷Zn of atom 63", "neighbours": "O at 1.94, 1.98 and 2.06 Å; H at 1.72 and 1.74 Å; nearest metal Zn at 2.71 Å", "from_the_defect_Å": 1.72, "in_the_perfect_film": "O at 1.89, 1.95, 1.99 and 1.99 Å; nearest metal Zn at 2.93 Å", "moved_from_there_Å": 0.23, "spin_in_s,_p_and_d": {"r²SCAN": "-0.011 -0.001 0.076", "LAK": "-0.012 -0.004 0.080", "HSE06": "-0.012 0.001 0.069"}, "isotropic_coupling_MHz": {"r²SCAN": -50.5, "LAK": -50.3, "HSE06": -53.8}, "principal_values_MHz": {"r²SCAN": [-31.8, -56.7, -63.2], "LAK": [-30.8, -56.8, -63.4], "HSE06": [-35.1, -60.2, -66.2]}}, {"nucleus": "⁶⁷Zn of atom 70", "neighbours": "O at 1.93, 1.97, 1.99 and 2.07 Å; H at 1.81 Å; nearest metal Zn at 2.80 Å", "from_the_defect_Å": 1.81, "in_the_perfect_film": "O at 1.89, 1.95, 1.99 and 2.01 Å; nearest metal Zn at 2.80 Å", "moved_from_there_Å": 0.2, "spin_in_s,_p_and_d": {"r²SCAN": "-0.009 -0.003 0.064", "LAK": "-0.009 -0.004 0.068", "HSE06": "-0.010 -0.002 0.056"}, "isotropic_coupling_MHz": {"r²SCAN": -40.1, "LAK": -39.1, "HSE06": -44.7}, "principal_values_MHz": {"r²SCAN": [-28.1, -37.9, -54.2], "LAK": [-26.7, -36.7, -53.9], "HSE06": [-32.8, -43.8, -57.4]}}, {"nucleus": "⁶⁷Zn of atom 71", "neighbours": "O at 1.97, 1.99 and 2.00 Å; H at 1.63 Å; nearest metal Zn at 2.71 Å", "from_the_defect_Å": 1.63, "in_the_perfect_film": "O at 1.94, 1.99, 1.99 and 1.99 Å; nearest metal Zn at 2.93 Å", "moved_from_there_Å": 0.08, "spin_in_s,_p_and_d": {"r²SCAN": "0.008 0.013 0.005", "LAK": "0.008 0.013 0.005", "HSE06": "0.009 0.013 0.004"}, "isotropic_coupling_MHz": {"r²SCAN": 33.8, "LAK": 32.6, "HSE06": 35.5}, "principal_values_MHz": {"r²SCAN": [30.5, 31.4, 39.4], "LAK": [29.3, 30.3, 38.3], "HSE06": [32.6, 33.1, 41.0]}}, {"nucleus": "¹¹⁵In of atom 20", "neighbours": "O at 2.05, 2.07, 2.13, 2.29 and 2.45 Å; nearest metal Zn at 3.17 Å", "from_the_defect_Å": 2.66, "in_the_perfect_film": "O at 2.05, 2.08, 2.10, 2.27 and 2.42 Å; nearest metal Zn at 3.21 Å", "moved_from_there_Å": 0.05, "spin_in_s,_p_and_d": {"r²SCAN": "-0.003 -0.003 -0.001", "LAK": "-0.003 -0.004 -0.001", "HSE06": "-0.003 -0.004 -0.001"}, "isotropic_coupling_MHz": {"r²SCAN": -72.6, "LAK": -80.7, "HSE06": -85.3}, "principal_values_MHz": {"r²SCAN": [-70.5, -73.3, -73.9], "LAK": [-78.2, -81.2, -82.6], "HSE06": [-82.6, -86.0, -87.3]}}], "ESR_pattern's_standard_deviation_mT": {"whole": {"r²SCAN": 16.0, "LAK": 16.2, "HSE06": 18.1}, "without_the_nucleus_that_adds_most": {"r²SCAN": 9.5, "LAK": 10.2, "HSE06": 10.6}}, "run_times": ["r²SCAN single point with spin, and hyperfine couplings, in VASP (169 atoms): 2,473 s on 16 vCPUs (AMD EPYC).", "LAK single point with spin, and hyperfine couplings, in VASP (169 atoms): 2,505 s on 16 vCPUs (AMD EPYC).", "HSE06 single point with spin, and hyperfine couplings, in VASP (169 atoms): 4,411 s on 32 vCPUs (Intel Xeon)."]}